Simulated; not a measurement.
{"material": "amorphous Mg₀.₆Si₀.₄O₁.₀₂N₀.₂₅ on SiGe", "family": "amorphous insulators on silicon, germanium and other cubic channels", "design": {"channel": "SiGe", "host": "Mg", "guest": "Si", "share": 0.4, "nitrogen": 0.2}, "what": "one cell of amorphous Mg₀.₆Si₀.₄O₁.₀₂N₀.₂₅", "formula": "Mg33N14O56Si22", "method": "Quenched from the melt with the learned potential PET-MAD, which also gave the vibrations, and relaxed with its cell in r²SCAN (our DFT code). The gap with vibrations is from one snapshot, so its difference from the gap at rest is noisy. A gap is at Γ. It passes over one filled level for every 20 anions, and up to as many empty ones that are spread over fewer than ten atoms. The optical permittivity is from r²SCAN in VASP.", "check_against_measurements": {"summary": "This method failed its check, against internal photoemission from one group on 12 channels and photoemission from seven groups on silicon. Between channels, a change in the insulator's conduction edge over the channel's valence edge was 0.68 eV off (root mean square), where 0.5 was allowed and predicting no change gives 0.70. A change of insulator was 0.69 eV off for electrons, against 0.64, and 0.87 for holes, against 0.92. Without silica, both were about twice as far off as predicting no change. Against internal photoemission, the conduction edges of insulators other than silica lay 0.5 eV too low on silicon, on average, and 0.5 eV too high on germanium. Barriers for holes were 0.7 eV too high on average, and Al₂O₃'s and HfO₂'s on silicon 0.9 to 2.3 eV too high. Nine of the alloy channels weren't compared, SiGe among them. The channel's gap, which the barrier for electrons subtracts, is unchecked, as are the density, the permittivity and the bonds.", "properties": {}}, "caveats": ["By our own rule, a cell is partly crystallised if its cations' strongest Bragg peak is over half a perfect crystal's. Glassy ones have 0.15 to 0.4 of it, and some lie between.", "The hybrid's gaps of these glasses can miss those of real films by about 2 eV either way. Silica's is 9.9 eV against a measured 8.9 (Afanas'ev and Stesmans, 2000)."], "quench_ps": 13.8, "partly_crystallised": false, "density_g_cm3": 2.731, "optical_permittivity_zz": 2.78, "gap_ev": {"r2scan": 3.448, "hse06": 4.34, "dielectric_dependent_pbe0": 6.014, "dielectric_dependent_pbe0_with_vibrations": 6.024}, "cations": {"Mg": {"anions_around": 4.515, "median_bond_angstrom": 2.046}, "Si": {"anions_around": 4.0, "median_bond_angstrom": 1.67}}, "largest_force_left_ev_angstrom": 0.022, "structure_from_learned_potential": {"lattice_angstrom": [[11.481, 0.0, 0.0], [0.0, 11.481, 0.0], [0.0, 0.0, 11.481]], "sites_fractional": [["Mg", 0.5729, 0.5094, 0.5225], ["O", 0.1612, 0.9122, 0.2452], ["O", 0.6578, 0.8413, 0.7416], ["O", 0.1235, 0.4843, 0.7158], ["Mg", 0.3708, 0.5163, 0.9379], ["N", 0.3272, 0.7171, 0.2199], ["O", 0.727, 0.9927, 0.9015], ["Mg", 0.3333, 0.4671, 0.4648], ["Si", 0.652, 0.4335, 0.8864], ["Si", 0.4752, 0.0374, 0.4233], ["Mg", 0.8821, 0.9982, 0.8296], ["O", 0.3723, 0.6237, 0.5364], ["O", 0.543, 0.7442, 0.3644], ["Mg", 0.2486, 0.1514, 0.5911], ["N", 0.1231, 0.0735, 0.0124], ["Si", 0.4094, 0.6239, 0.1427], ["O", 0.565, 0.1795, 0.904], ["N", 0.5658, 0.9597, 0.5063], ["O", 0.4143, 0.6655, 0.0032], ["O", 0.9427, 0.5021, 0.9177], ["N", 0.0828, 0.4972, 0.1574], ["Mg", 0.6659, 0.8351, 0.432], ["O", 0.4197, 0.1524, 0.4943], ["Si", 0.5654, 0.6141, 0.3127], ["O", 0.3475, 0.1328, 0.9129], ["Mg", 0.3261, 0.9018, 0.2108], ["O", 0.72, 0.3605, 0.7833], ["O", 0.6338, 0.2123, 0.5731], ["Si", 0.3595, 0.3495, 0.192], ["O", 0.1988, 0.1352, 0.4118], ["Mg", 0.4274, 0.3979, 0.7351], ["Si", 0.1056, 0.3542, 0.1706], ["O", 0.7817, 0.7259, 0.5157], ["Mg", 0.7737, 0.0223, 0.0715], ["Mg", 0.6899, 0.0801, 0.473], ["O", 0.8418, 0.7151, 0.2488], ["Si", 0.2021, 0.5829, 0.7788], ["Mg", 0.0795, 0.4211, 0.569], ["O", 0.6309, 0.0965, 0.1265], ["O", 0.8889, 0.1142, 0.9729], ["Mg", 0.8538, 0.4712, 0.734], ["Mg", 0.9195, 0.7993, 0.4223], ["Mg", 0.6177, 0.6867, 0.0161], ["O", 0.8048, 0.4965, 0.1693], ["O", 0.0543, 0.7087, 0.3498], ["Mg", 0.0758, 0.5896, 0.0195], ["O", 0.8895, 0.9146, 0.1327], ["Mg", 0.0586, 0.9905, 0.6195], ["O", 0.0072, 0.9595, 0.4604], ["Mg", 0.0746, 0.4122, 0.859], ["O", 0.8482, 0.147, 0.474], ["O", 0.3656, 0.482, 0.128], ["N", 0.1391, 0.7157, 0.7658], ["O", 0.69, 0.5734, 0.882], ["Si", 0.9047, 0.0381, 0.4001], ["O", 0.0214, 0.7304, 0.5658], ["Mg", 0.3916, 0.8281, 0.9522], ["O", 0.2387, 0.3001, 0.1296], ["Mg", 0.1998, 0.9605, 0.4171], ["O", 0.4728, 0.3791, 0.5659], ["O", 0.0152, 0.732, 0.0859], ["O", 0.2272, 0.7881, 0.4701], ["Mg", 0.514, 0.8963, 0.6523], ["O", 0.2162, 0.3271, 0.5229], ["Mg", 0.6445, 0.4175, 0.158], ["N", 0.4196, 0.2164, 0.7088], ["Si", 0.9826, 0.2241, 0.7265], ["Mg", 0.8459, 0.6381, 0.9098], ["O", 0.401, 0.7854, 0.708], ["O", 0.9744, 0.8875, 0.732], ["Si", 0.6199, 0.9163, 0.8541], ["O", 0.7189, 0.2756, 0.2494], ["N", 0.9965, 0.2781, 0.0968], ["O", 0.5729, 0.1143, 0.3423], ["O", 0.3575, 0.9877, 0.0692], ["N", 0.9042, 0.5365, 0.4005], ["O", 0.5612, 0.8408, 0.9558], ["N", 0.4885, 0.2765, 0.1726], ["O", 0.5577, 0.6221, 0.6547], ["O", 0.7878, 0.7379, 0.0269], ["O", 0.9413, 0.0894, 0.2749], ["Si", 0.4953, 0.2375, 0.5829], ["Mg", 0.9065, 0.2555, 0.2739], ["N", 0.0767, 0.3262, 0.3194], ["Si", 0.0062, 0.7475, 0.7106], ["Si", 0.7936, 0.5843, 0.4829], ["Si", 0.4186, 0.6499, 0.6661], ["O", 0.3135, 0.3457, 0.3302], ["O", 0.8592, 0.1469, 0.7435], ["O", 0.0336, 0.2494, 0.8646], ["Si", 0.0185, 0.1753, 0.9926], ["Si", 0.8851, 0.7752, 0.1226], ["O", 0.4749, 0.5228, 0.3718], ["O", 0.7978, 0.9415, 0.3954], ["O", 0.5109, 0.4274, 0.8833], ["O", 0.0835, 0.1471, 0.6697], ["O", 0.7123, 0.3695, 0.0006], ["Si", 0.8196, 0.5736, 0.2829], ["O", 0.5091, 0.9983, 0.7944], ["Si", 0.4607, 0.1358, 0.8214], ["Si", 0.6047, 0.1947, 0.2269], ["Mg", 0.8852, 0.4117, 0.0513], ["Mg", 0.4759, 0.1353, 0.0506], ["O", 0.1572, 0.5532, 0.4715], ["N", 0.9434, 0.3445, 0.6562], ["Si", 0.2574, 0.0303, 0.97], ["N", 0.6941, 0.5667, 0.3688], ["Mg", 0.7934, 0.2581, 0.6097], ["O", 0.2642, 0.9189, 0.8825], ["Mg", 0.0609, 0.5163, 0.3279], ["Mg", 0.7122, 0.6884, 0.6862], ["Mg", 0.1456, 0.7449, 0.2127], ["Mg", 0.7357, 0.2055, 0.8822], ["N", 0.3475, 0.5584, 0.7588], ["O", 0.1944, 0.5278, 0.9163], ["O", 0.8877, 0.6716, 0.748], ["O", 0.2263, 0.9791, 0.6056], ["O", 0.7509, 0.5181, 0.5989], ["Mg", 0.3737, 0.7339, 0.4001], ["N", 0.56, 0.6019, 0.1658], ["Si", 0.1266, 0.6927, 0.4711], ["O", 0.3764, 0.965, 0.3574], ["Mg", 0.2474, 0.8584, 0.7226], ["Mg", 0.0445, 0.9995, 0.1666], ["Si", 0.1944, 0.2723, 0.3905]]}, "structure_after_r2scan": {"lattice_angstrom": [[11.251, 0.123, 0.165], [0.123, 11.317, 0.124], [0.165, 0.124, 11.999]], "sites_fractional": [["Mg", 0.5581, 0.5242, 0.5214], ["O", 0.16, 0.9132, 0.2472], ["O", 0.6626, 0.8501, 0.7382], ["O", 0.1355, 0.4777, 0.7223], ["Mg", 0.3685, 0.5223, 0.9407], ["N", 0.3317, 0.7199, 0.2206], ["O", 0.7306, 0.988, 0.9002], ["Mg", 0.333, 0.4579, 0.4661], ["Si", 0.6479, 0.4378, 0.8978], ["Si", 0.4712, 0.0405, 0.4277], ["Mg", 0.8872, 0.9983, 0.8291], ["O", 0.3895, 0.6182, 0.5442], ["O", 0.546, 0.7477, 0.3521], ["Mg", 0.2399, 0.1471, 0.5813], ["N", 0.116, 0.072, 0.011], ["Si", 0.4104, 0.6219, 0.1448], ["O", 0.5658, 0.1777, 0.9123], ["N", 0.5633, 0.9577, 0.5049], ["O", 0.4142, 0.6653, 0.0108], ["O", 0.9485, 0.5136, 0.9355], ["N", 0.1008, 0.5054, 0.1668], ["Mg", 0.662, 0.8365, 0.423], ["O", 0.4173, 0.1529, 0.5082], ["Si", 0.5661, 0.6145, 0.3049], ["O", 0.3438, 0.1371, 0.9144], ["Mg", 0.3294, 0.9061, 0.2156], ["O", 0.7156, 0.3693, 0.7944], ["O", 0.6373, 0.2111, 0.5724], ["Si", 0.3594, 0.3479, 0.1951], ["O", 0.1926, 0.1317, 0.4164], ["Mg", 0.442, 0.4063, 0.7399], ["Si", 0.1092, 0.3579, 0.1695], ["O", 0.7756, 0.7181, 0.5068], ["Mg", 0.7661, 0.0199, 0.0636], ["Mg", 0.6898, 0.0798, 0.4726], ["O", 0.8426, 0.706, 0.2369], ["Si", 0.2049, 0.5834, 0.7812], ["Mg", 0.0855, 0.4249, 0.5809], ["O", 0.6209, 0.0814, 0.1348], ["O", 0.8798, 0.1262, 0.9755], ["Mg", 0.8325, 0.4712, 0.7151], ["Mg", 0.9188, 0.7973, 0.4261], ["Mg", 0.6216, 0.6869, 0.019], ["O", 0.8102, 0.478, 0.1791], ["O", 0.056, 0.7087, 0.3551], ["Mg", 0.0764, 0.5897, 0.0276], ["O", 0.8824, 0.9164, 0.133], ["Mg", 0.0528, 0.9911, 0.6134], ["O", 0.0107, 0.9554, 0.4599], ["Mg", 0.0712, 0.4183, 0.8637], ["O", 0.8524, 0.143, 0.4748], ["O", 0.3672, 0.4809, 0.1329], ["N", 0.1342, 0.7154, 0.7618], ["O", 0.6844, 0.5773, 0.8962], ["Si", 0.9097, 0.0373, 0.3978], ["O", 0.0209, 0.7262, 0.5646], ["Mg", 0.3906, 0.8316, 0.9691], ["O", 0.2437, 0.2948, 0.1335], ["Mg", 0.1972, 0.9566, 0.4118], ["O", 0.4695, 0.3815, 0.5649], ["O", 0.0261, 0.7407, 0.0899], ["O", 0.233, 0.784, 0.4643], ["Mg", 0.5138, 0.9099, 0.6544], ["O", 0.2085, 0.3233, 0.5138], ["Mg", 0.6428, 0.411, 0.1599], ["N", 0.4322, 0.2249, 0.7177], ["Si", 0.981, 0.2276, 0.7315], ["Mg", 0.8441, 0.6415, 0.9002], ["O", 0.401, 0.7934, 0.699], ["O", 0.9647, 0.8842, 0.7229], ["Si", 0.622, 0.9169, 0.8508], ["O", 0.7214, 0.2616, 0.2412], ["N", 0.0015, 0.287, 0.0913], ["O", 0.5706, 0.1193, 0.3485], ["O", 0.3534, 0.9859, 0.0676], ["N", 0.9059, 0.5313, 0.3944], ["O", 0.5623, 0.8381, 0.9489], ["N", 0.4911, 0.2746, 0.1742], ["O", 0.5671, 0.6242, 0.6617], ["O", 0.7972, 0.7379, 0.0232], ["O", 0.9459, 0.0888, 0.2768], ["Si", 0.4961, 0.2389, 0.5892], ["Mg", 0.9053, 0.2566, 0.2596], ["N", 0.0739, 0.3206, 0.3103], ["Si", 0.0033, 0.7434, 0.703], ["Si", 0.7881, 0.5742, 0.4712], ["Si", 0.4245, 0.6561, 0.6692], ["O", 0.3122, 0.3415, 0.3288], ["O", 0.857, 0.1496, 0.7487], ["O", 0.0285, 0.2534, 0.8636], ["Si", 0.014, 0.1814, 0.9922], ["Si", 0.8879, 0.7751, 0.1192], ["O", 0.4625, 0.5354, 0.3671], ["O", 0.8012, 0.94, 0.3951], ["O", 0.5055, 0.4261, 0.8924], ["O", 0.0818, 0.1445, 0.6754], ["O", 0.7085, 0.3696, 0.0053], ["Si", 0.8234, 0.5656, 0.2795], ["O", 0.5116, 0.004, 0.7963], ["Si", 0.4633, 0.1418, 0.8286], ["Si", 0.6027, 0.1848, 0.2277], ["Mg", 0.8756, 0.411, 0.0471], ["Mg", 0.4732, 0.1376, 0.0537], ["O", 0.1635, 0.5505, 0.4735], ["N", 0.9427, 0.3479, 0.6576], ["Si", 0.2548, 0.0312, 0.97], ["N", 0.6918, 0.5603, 0.3621], ["Mg", 0.8024, 0.2558, 0.5949], ["O", 0.2664, 0.9187, 0.8868], ["Mg", 0.0691, 0.5113, 0.3309], ["Mg", 0.7164, 0.7053, 0.6702], ["Mg", 0.1477, 0.7414, 0.216], ["Mg", 0.7381, 0.208, 0.8798], ["N", 0.354, 0.5669, 0.7639], ["O", 0.1935, 0.5318, 0.9156], ["O", 0.8818, 0.6621, 0.7369], ["O", 0.2236, 0.9739, 0.606], ["O", 0.7422, 0.5004, 0.5793], ["Mg", 0.3778, 0.7169, 0.3975], ["N", 0.5642, 0.5978, 0.1652], ["Si", 0.1289, 0.692, 0.4698], ["O", 0.3754, 0.9772, 0.3551], ["Mg", 0.2446, 0.8638, 0.7317], ["Mg", 0.0417, 0.9966, 0.1646], ["Si", 0.1882, 0.2697, 0.3866]]}, "run_times": ["r²SCAN and HSE06 on the channel's crystal in our DFT code (8 atoms): 40 s on 16 vCPUs (AMD EPYC).", "melt, quench and vibrations of the glass with PET-MAD, 6 runs (125 atoms): 2,626 to 3,524 s each on 4 vCPUs (AMD EPYC).", "r²SCAN relaxation of the glass in our DFT code, 6 runs (125 atoms): 134 to 455 s each on 16 vCPUs (AMD EPYC, Intel Xeon).", "levels of the glass in our DFT code, once with HSE06 and twice with dielectric-dependent PBE0, 6 runs (125 atoms): 234 to 472 s each on 16 vCPUs (AMD EPYC, Intel Xeon).", "melt and quench of the insulator on the channel with PET-MAD, 10 runs (250 atoms): 728 to 2,242 s each on 16 vCPUs (AMD EPYC, Intel Xeon).", "r²SCAN relaxation of the stack in our DFT code, 10 runs (250 atoms): 148 to 385 s each on 16 vCPUs (AMD EPYC, Intel Xeon)."]}